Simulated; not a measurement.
{"title": "In dissolved in Ni₂Si", "series": ["Guests in Ni₂Si, between the sites", "Guests in Ni₂Si, on the Ni site", "Guests in Ni₂Si, on the Si site", "In in silicides, between the sites", "In in silicides, on a metal's site", "In in silicides, on a non-metal's site"], "method": "Plane-wave PAW DFT in our DFT code, in a neutral periodic cell of the ideal crystal, of fixed size, at 0 K, with no zero-point energy or spin–orbit coupling. The learned potential PET-OMat-S 1.0 proposed starting structures, and gives none of the values. r²SCAN relaxed them with quicker settings: a 2×2×2 k-mesh, a smearing of 0.2 eV, coarser grids, larger cores for a host's late metals, and plane waves that fade out around 390 eV. r²SCAN's energies are single points at those structures, on a 7×7×6 mesh (interpolated from a coarser one) with that cutoff at 510 eV and a search for lower electronic and magnetic states, and are extrapolated from a smearing of 0.1 eV to none. PBEsol, RPBE and optB86b-vdW gave single points on the coarse mesh, with spin only where r²SCAN has moments and with those structures stretched to each one's own lattice, and take r²SCAN's correction for the mesh.", "definitions": "A solution energy is that of putting one guest atom in the crystal, and is positive where that costs energy. The guest comes from body-centred tetragonal In. A removed host atom goes to a reservoir at either of two limits. Each is where the host meets that pure element (face-centred cubic Ni; diamond-cubic Si) or, if that comes first, where the other element's vacancies cost nothing. Each method has its own limits, which are named as in r²SCAN. These are outer bounds, which ignore antisites, the host's other compounds and any that the guest would form. A relaxation volume is by how much the defect would swell the crystal at a fixed shape (which the bulk modulus also assumes), from the cell's pressure. The strain energy is roughly what that swelling would take off the solution energy, and hasn't been taken off. A route's highest saddle includes the making of any vacancy, and so is its activation energy in equilibrium, along its easiest direction. Routes and sites that aren't listed aren't compared, and may be lower.", "known_errors": "These solution energies haven't been checked against measurements. Interstitials' barriers in compounds haven't been checked against measurements. In compounds, activation energies were on average 51% off the measured ones, and 9 of 10 were too high. That misses our mark for the values. In tests, a final mesh 1.6 times as dense moved 9 solution energies by 0.03 eV on average (0.9% of their size, and 0.06 eV at most). Cells of twice the size moved 15 solution energies by 0.05 eV on average (1.4% of their size, and 0.19 eV at most). VASP in our DFT code's place moved 9 solution energies by 0.01 eV on average (0.3% of their size, and 0.03 eV at most).", "host": {"name": "Ni₂Si", "structure": "Co₂Si type", "space_group": "Pnma (62)", "r²SCAN lattice constants, Å": [4.93, 3.698, 7.01], "r²SCAN bulk modulus, GPa": 219, "supercell": "96 sites, at least 10.19 Å from their images", "formation energy, eV per atom": {"r²SCAN": -0.53, "PBEsol": -0.62, "RPBE": -0.51, "optB86b-vdW": -0.54}, "r²SCAN mean Bader charges, e": {"Ni": -0.28, "Si": 0.56}, "r²SCAN chemical potentials, in eV from the pure elements'": {"Ni-rich": {"Ni": 0.0, "Si": -1.58}, "Si-rich": {"Ni": -0.79, "Si": 0.0}}}, "sites": {"on the Ni site": {"solution energy, eV": {"against pure Ni": {"r²SCAN": 3.02, "PBEsol": 3.04, "RPBE": 2.96, "optB86b-vdW": 2.99}, "Ni-rich": {"r²SCAN": 3.02, "PBEsol": 3.04, "RPBE": 2.96, "optB86b-vdW": 2.99}, "Si-rich": {"r²SCAN": 2.23, "PBEsol": 2.11, "RPBE": 2.19, "optB86b-vdW": 2.18}}, "agreement": "r²SCAN, PBEsol, RPBE and optB86b-vdW put its value against pure Ni from 2.96 to 3.04 eV, a spread of 3% of r²SCAN's value.", "in r²SCAN": {"guest's nearest atoms' distances, Å": {"Ni": [2.57, 2.58, 2.59, 2.59, 2.6, 2.65, 2.65, 2.69], "Si": [2.59, 2.59, 2.69, 2.71, 2.71, 3.24]}, "guest's Bader charge, e": 0.63, "guest's Bader volume, Å³": 13.1, "guest's moment, μB": 0.0, "relaxation volume, Å³": 12.5, "those distances in the perfect crystal, Å": {"Si": [2.32, 2.32, 2.39, 2.55, 2.55], "Ni": [2.54, 2.54, 2.54, 2.54, 2.56, 2.61, 2.69, 2.69]}, "guest's distance from the site, Å": 0.04, "largest move of a host atom, Å": 0.28, "strain energy of the fixed cell, eV": 0.1, "atoms around the guest (x y z from it, Å)": "Ni 0.72 0.00 2.46; Ni 2.51 0.00 0.59; Ni 1.49 -1.83 -1.07; Ni 1.49 1.83 -1.07; Si -1.49 1.99 -0.72; Si -1.49 -1.99 -0.72; Ni -2.53 0.00 0.61; Ni -1.03 -1.88 1.57; Ni -1.03 1.88 1.57; Si 1.02 0.00 -2.48; Ni -1.95 0.00 -1.85; Si 1.36 1.94 1.31; Si 1.35 -1.94 1.31; Si -1.58 0.00 2.83; Ni -0.43 1.81 -2.84; Ni -0.43 -1.81 -2.84", "each Wyckoff site's energy over the lowest, with the quicker settings, eV": [["4c", 0.0], ["4c", 0.38]]}}, "on the Si site": {"solution energy, eV": {"against pure Si": {"r²SCAN": 1.88, "PBEsol": 2.03, "RPBE": 1.84, "optB86b-vdW": 1.78}, "Ni-rich": {"r²SCAN": 0.3, "PBEsol": 0.16, "RPBE": 0.3, "optB86b-vdW": 0.17}, "Si-rich": {"r²SCAN": 1.88, "PBEsol": 2.03, "RPBE": 1.84, "optB86b-vdW": 1.78}}, "agreement": "r²SCAN, PBEsol, RPBE and optB86b-vdW put its value against pure Si from 1.78 to 2.03 eV, a spread of 13% of r²SCAN's value.", "in r²SCAN": {"guest's nearest atoms' distances, Å": {"Ni": [2.45, 2.45, 2.47, 2.5, 2.5, 2.5, 2.51, 2.65, 2.65, 2.7], "Si": [3.09, 3.11, 3.17, 3.17]}, "guest's Bader charge, e": 0.52, "guest's Bader volume, Å³": 13.5, "guest's moment, μB": 0.0, "relaxation volume, Å³": 9.3, "those distances in the perfect crystal, Å": {"Ni": [2.29, 2.29, 2.29, 2.3, 2.32, 2.32, 2.39, 2.55, 2.55, 2.68]}, "guest's distance from the site, Å": 0.04, "largest move of a host atom, Å": 0.2, "strain energy of the fixed cell, eV": 0.06, "atoms around the guest (x y z from it, Å)": "Ni 0.66 1.99 1.26; Ni 0.67 -1.99 1.26; Ni -0.18 0.00 -2.46; Ni -1.31 -2.00 -0.71; Ni -1.31 2.00 -0.71; Ni 2.48 0.00 0.33; Ni -0.86 0.00 2.35; Ni 1.23 -1.92 -1.34; Ni 1.23 1.92 -1.35; Ni -2.67 0.00 0.35; Si -2.42 0.00 -1.93; Si 2.40 0.00 -1.97; Si -2.04 -1.86 1.55; Si -2.04 1.86 1.55; Ni 1.64 0.00 2.77"}}, "added, as an interstitial": {"solution energy, eV": {"r²SCAN": 5.06, "PBEsol": 5.03, "RPBE": 4.73, "optB86b-vdW": 4.84}, "agreement": "r²SCAN, PBEsol, RPBE and optB86b-vdW put it from 4.73 to 5.06 eV, a spread of 7% of r²SCAN's value.", "in r²SCAN": {"form": "The guest is on a site of Si, 0.02 Å from its centre. Empty or shared site: Ni (3.3 Å from the guest). An atom of Si (2.7 Å from the guest) lies off the sites, 2.05 Å from an atom of Ni. An atom of Ni (4.3 Å from the guest) lies off the sites, 2.05 Å from an atom of Si.", "guest's nearest atoms' distances, Å": {"Ni": [2.44, 2.47, 2.47, 2.48, 2.48, 2.59, 2.62, 2.64, 2.64, 2.67], "Si": [2.74, 3.05, 3.11, 3.16, 3.16]}, "guest's Bader charge, e": 0.57, "guest's Bader volume, Å³": 13.2, "guest's moment, μB": 0.0, "relaxation volume, Å³": 27.3, "atoms around the guest (x y z from it, Å)": "Ni 0.20 0.00 2.43; Ni 1.31 1.99 0.67; Ni 1.31 -1.99 0.67; Ni -0.65 -1.99 -1.34; Ni -0.65 1.99 -1.34; Ni 0.73 0.00 -2.48; Ni -2.62 0.00 -0.19; Ni -1.24 1.94 1.28; Ni -1.24 -1.94 1.28; Ni 2.64 0.00 -0.37; Si -1.68 0.00 -2.16; Si -2.28 0.00 2.03; Si 2.46 0.00 1.91; Si 2.02 1.83 -1.61; Si 2.02 -1.83 -1.61", "strain energy of the fixed cell, eV": 0.5}}}, "compared": {"Ni-rich": {"lowest of these sites": {"r²SCAN": "Si site", "PBEsol": "Si site", "RPBE": "Si site", "optB86b-vdW": "Si site"}, "each route's highest saddle over the guest on its lowest site, eV": {"as an interstitial": {"r²SCAN": 6.6, "PBEsol": 6.75, "RPBE": 6.02, "optB86b-vdW": 6.35}, "by Ni vacancies": {"r²SCAN": 4.91, "PBEsol": 5.26, "RPBE": 4.65, "optB86b-vdW": 4.96}}, "lowest of these routes": {"r²SCAN": "by Ni vacancies", "PBEsol": "by Ni vacancies", "RPBE": "by Ni vacancies", "optB86b-vdW": "by Ni vacancies"}}, "Si-rich": {"lowest of these sites": {"r²SCAN": "Si site", "PBEsol": "Si site", "RPBE": "Si site", "optB86b-vdW": "Si site"}, "each route's highest saddle over the guest on its lowest site, or in a pair with a vacancy where that lies lower, eV": {"as an interstitial": {"r²SCAN": 5.02, "PBEsol": 4.92, "RPBE": 4.47, "optB86b-vdW": 4.74}, "by Ni vacancies": {"r²SCAN": 1.75, "PBEsol": 1.55, "RPBE": 1.57, "optB86b-vdW": 1.74}}, "such a pair's depth under the lowest site, with its vacancy paid for and with no clusters, eV": {"on Ni sites": {"r²SCAN": -0.29, "PBEsol": 0.04, "RPBE": -0.33, "optB86b-vdW": -0.36}}, "lowest of these routes": {"r²SCAN": "by Ni vacancies", "PBEsol": "by Ni vacancies", "RPBE": "by Ni vacancies", "optB86b-vdW": "by Ni vacancies"}}}, "run_times": ["r²SCAN relaxation of the perfect supercell, in our DFT code (96 atoms): 31 s on 16 vCPUs (AMD EPYC).", "r²SCAN single points at the full cutoff, on the fine mesh with a search for lower electronic states, and on the coarse mesh, in our DFT code, 8 runs (96 to 97 atoms): 29 to 37 s each on one H100.", "single points in PBEsol, RPBE, optB86b-vdW, in our DFT code, 4 runs (96 to 97 atoms): 10 to 30 s each on one H100.", "relaxations of a reference crystal or molecule in each functional, in our DFT code, 8 runs (1 to 12 atoms): 6 to 52 s each on 8 vCPUs (AMD EPYC).", "a search for single sites' forms with the learned potential PET-OMat-S 1.0, which only proposes structures, 2 runs (96 atoms): 56 to 63 s each on 4 vCPUs (AMD EPYC).", "r²SCAN relaxations of one site, in our DFT code, 2 runs (96 atoms): 45 to 90 s each on 8 vCPUs (Intel Xeon 6975P-C).", "a search for forms and paths with the learned potential PET-OMat-S 1.0, which only proposes structures (97 atoms): 3,124 s on 8 vCPUs (Intel Xeon).", "a stretch of the search for the lowest path, which is many r²SCAN relaxations and elastic bands, in our DFT code (97 atoms): 780 s on one H100."]}